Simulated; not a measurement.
{"formula": "Li2Nb4O11", "space_group": "C2/m", "property": "electric field gradients and quadrupole couplings", "method": {"name": "r²SCAN+rVV10", "program": "dft", "known_error": "In our tests on 74 crystals, 83 quadrupole couplings of various elements lay typically 10% from the measured ones, and within 25% four times in five, though small ones can be far off."}, "notes": ["The gradients are for atoms at rest. Vzz is the tensor's principal value of largest size. A coupling is the size of eQVzz/h, for the isotope's tabulated quadrupole moment Q (Stone, IAEA, INDC(NDS)-0833, 2021). A site's number counts its element's sites in the structure's order.", "The remaining notes are on the crystal's structure and ground state.", "In a wide-gap oxide of Ti, V, Nb, Ta, Mo or W, the gap in r²SCAN+rVV10 is typically 0 to 15% below the measured edge of absorption, by our tests."], "caution": "Some of these results are doubtful; see the notes after them.", "values": {"sites": {"Li": {"Vzz_1e21_V_per_m2": 0.144, "asymmetry": 0.13, "isotope": "7Li", "quadrupole_coupling_size_MHz": 0.139, "highest_NQR_line_MHz": 0.07}, "Nb1": {"Vzz_1e21_V_per_m2": -4.21, "asymmetry": 0.79, "Vzz_axis": "towards a neighbouring O", "isotope": "93Nb", "quadrupole_coupling_size_MHz": 32.6, "highest_NQR_line_MHz": 5.15}, "Nb2": {"Vzz_1e21_V_per_m2": 4.95, "asymmetry": 0.59, "Vzz_axis": "towards a neighbouring O", "isotope": "93Nb", "quadrupole_coupling_size_MHz": 38.3, "highest_NQR_line_MHz": 6.2}, "O1": {"Vzz_1e21_V_per_m2": -2.44, "asymmetry": 0.64, "isotope": "17O", "quadrupole_coupling_size_MHz": 1.51, "highest_NQR_line_MHz": 0.424}, "O2": {"Vzz_1e21_V_per_m2": 2.67, "asymmetry": 0.47, "isotope": "17O", "quadrupole_coupling_size_MHz": 1.65, "highest_NQR_line_MHz": 0.477}, "O3": {"Vzz_1e21_V_per_m2": -1.88, "asymmetry": 0.73, "isotope": "17O", "quadrupole_coupling_size_MHz": 1.17, "highest_NQR_line_MHz": 0.322}, "O4": {"Vzz_1e21_V_per_m2": -2.18, "asymmetry": 0.87, "isotope": "17O", "quadrupole_coupling_size_MHz": 1.35, "highest_NQR_line_MHz": 0.364}, "O5": {"Vzz_1e21_V_per_m2": -3.36, "asymmetry": 0.39, "isotope": "17O", "quadrupole_coupling_size_MHz": 2.08, "highest_NQR_line_MHz": 0.608}, "O6": {"Vzz_1e21_V_per_m2": 3.01, "asymmetry": 0.86, "isotope": "17O", "quadrupole_coupling_size_MHz": 1.86, "highest_NQR_line_MHz": 0.504}}}, "structure": {"cell": {"a": 15.499, "b": 3.735, "c": 9.365, "beta": 124.78}, "sites": [["Li", "4i", 0.0991, 0, 0.7317], ["Nb", "4i", 0.1509, 0, 0.1342], ["Nb", "4i", 0.3667, 0, 0.57], ["O", "2a", 0, 0, 0], ["O", "4i", 0.1688, 0, 0.4166], ["O", "4i", 0.1685, 0, 0.9676], ["O", "4i", 0.3127, 0, 0.3338], ["O", "4i", 0.348, 0, 0.788], ["O", "4i", 0.4966, 0, 0.3301]], "relaxed_in": "r²SCAN+rVV10", "starting_structure": "a calculated one from the Materials Project"}, "ground_state": {"method": "r²SCAN+rVV10", "program": "dft", "energy_above_hull_meV_per_atom": 111, "magnetic_order": "none"}, "notes_on_the_results": {"notes": ["By Löwdin's projections, Nb1's d orbitals hold 3.07 electrons, and dxy + dx²−y² − (dxz + dyz)/2 − dz² is +0.10, with z along the axis of Vzz; Nb2's d orbitals hold 3.13 electrons, and dxy + dx²−y² − (dxz + dyz)/2 − dz² is −0.16, with z along the axis of Vzz. These counts move charge from anions to cations, so they compare only between sites with like neighbours, and to about 0.03 electron. A positive imbalance makes Vzz more positive, but uneven p orbitals, which aren't counted, often outweigh it.", "Where the asymmetry is near 1, Vzz's sign and axis say little.", "The remaining notes are on the crystal's structure and ground state.", "Another structure of this formula, one from the Materials Project in space group C2/c, lies 56 meV per atom below the crystal."]}, "run_times": {"this_property": ["r²SCAN+rVV10 single point with electric field gradients (17 atoms, 160 k-points): 10 s on 16 vCPUs (AMD EPYC).", "r²SCAN+rVV10 single point (17 atoms, 160 k-points): 31 s on 16 vCPUs (AMD EPYC).", "Together these used 11 vCPU-minutes."]}}